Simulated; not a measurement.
{"formula": "YFe3Si2", "space_group": "P6_3/mmc", "property": "Bader charges", "method": {"name": "r²SCAN, with Bader's analysis of the density", "program": "our DFT code", "known_error": "In our tests on over 100 crystals, our DFT code's and VASP's mean charges of an element differed by 0.01 e in the median, and by about 0.3 e at most, in perchlorates, where our DFT code's match a calculation with all the electrons."}, "notes": ["Sites are numbered by element in the order of the structure's list, and are given only where an element's atoms differ by 0.05 e or more.", "A Bader charge is not an oxidation state: in a salt it's usually smaller, and in an alloy it also counts how the atoms share the space.", "Our own script averages the atoms' charges, and gives any maximum of the density on a bond between two like atoms of a non-metal or metalloid to those atoms.", "Electrons between the atoms, as in an electride, count as an atom's unless the density has a maximum there.", "The remaining notes are on the crystal's structure and ground state.", "r²SCAN can give a metal moments that are too large, or that the real one lacks, and can choose the wrong order."], "structure": {"cell": {"a": 3.954, "c": 13.267}, "sites": [["Y", "2b", 0, 0, 0.25], ["Fe", "2a", 0, 0, 0], ["Fe", "4f", "1/3", "2/3", 0.0703], ["Si", "4f", "1/3", "2/3", 0.6059]], "relaxed_in": "r²SCAN", "starting_structure": "a calculated one from the Alexandria database"}, "values": {"mean_charges_e": {"Y": 1.7, "Fe": -0.15, "Si": -0.63}, "charges_of_unlike_sites_e": {"Fe1": 0.32, "Fe2": -0.38}, "mean_basin_volumes_Å3": {"Y": 15.6, "Fe": 12.8, "Si": 17.9}}, "ground_state": {"method": "r²SCAN", "program": "our DFT code", "energy_above_hull_meV_per_atom": 0, "magnetic_order": "ferromagnetic"}, "run_times": {"this_property": ["Our DFT code, r²SCAN single point with Bader charges (12 atoms, 676 k-points, spin-polarised): 28 s on 16 vCPUs (AMD EPYC)."]}}